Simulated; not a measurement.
{"formula": "Sr3Hf2O7", "space_group": "Ccce", "property": "Bader charges", "method": {"name": "r²SCAN, with Bader's analysis of the density", "program": "our DFT code", "known_error": "In our tests on over 100 crystals, our DFT code's and VASP's mean charges of an element differed by 0.01 e in the median, and by about 0.3 e at most, in perchlorates, where our DFT code's match a calculation with all the electrons."}, "notes": ["Sites are numbered by element in the order of the structure's list, and are given only where an element's atoms differ by 0.05 e or more.", "A Bader charge is not an oxidation state: in a salt it's usually smaller, and in an alloy it also counts how the atoms share the space.", "Our own script averages the atoms' charges, and gives any maximum of the density on a bond between two like atoms of a non-metal or metalloid to those atoms.", "The values leave out spin–orbit coupling.", "The remaining notes are on the crystal's structure and ground state.", "The gap in r²SCAN is typically 20 to 30% too narrow, by our tests."], "values": {"mean_charges_e": {"Sr": 1.61, "Hf": 2.67, "O": -1.45}, "charges_of_unlike_sites_e": {"O1": -1.45, "O2": -1.48, "O3": -1.43}, "mean_basin_volumes_Å3": {"Sr": 17.1, "Hf": 9.7, "O": 14.9}}, "structure": {"origin_choice": 2, "cell": {"a": 5.729, "b": 21.286, "c": 5.728}, "sites": [["Sr", "4a", 0, 0.25, 0.25], ["Sr", "8f", 0, 0.0615, 0.25], ["Hf", "8f", 0, 0.6516, 0.25], ["O", "4b", 0, 0.25, 0.75], ["O", "8f", 0, 0.5537, 0.25], ["O", "16i", 0.1992, 0.1532, 0.0507]], "relaxed_in": "r²SCAN", "starting_structure": "a calculated one from the Materials Project"}, "ground_state": {"method": "r²SCAN", "program": "our DFT code", "energy_above_hull_meV_per_atom": 11, "magnetic_order": "none"}, "run_times": {"this_property": ["Our DFT code, r²SCAN single point with Bader charges (24 atoms, 128 k-points): 14 s on 16 vCPUs (AMD EPYC)."]}}